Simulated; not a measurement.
{"step": "Si–Si + H₂O → Si–OH + H–Si", "site": "a vacancy of O", "place": "0.9 Å into the amorphous SiO₂ from interface 1, amorphous Al₂O₃ under amorphous SiO₂", "stack": "amorphous Al₂O₃ on amorphous SiO₂", "series": ["the reactions of one O vacancy (at O124, a vacancy of O) in a stack of amorphous Al₂O₃ on amorphous SiO₂, by the reagent", "the step Si–Si + H₂O → Si–OH + H–Si, at the O vacancy of amorphous SiO₂ in a stack of amorphous Al₂O₃ on amorphous SiO₂, by its depth at interface 1, amorphous Al₂O₃ under amorphous SiO₂"], "model": "The clean cell has 235 atoms and is 11.0 × 11.0 Å in the plane. It repeats 11 Å of amorphous Al₂O₃ and 13 Å of amorphous SiO₂, with no vacuum. The periodic stack has 11 Å of amorphous Al₂O₃ and 13 Å of amorphous SiO₂, with two abrupt interfaces and no hydrogen. Both glasses were melted and quenched together, with walls to keep their cations from mixing, on the learned potential NEP89, and then annealed on the learned potential PET-MAD, while a restraint kept the layers from polarising along the normal. This one was chosen from 8 that r²SCAN relaxed, by their energies, gaps, built-in fields and odd coordinations. r²SCAN aged it by keeping whichever of 140 local disturbances lowered it, and relaxed its atoms and its period at a fixed area. It is one model of many possible local structures.", "method": "Plane-wave PAW DFT in our DFT code, with waves that fade out about a cutoff of 510 eV and end at 561, the one k-point (¼, ¼, ¼) and 0.01 eV of Gaussian smearing. A model of springs sketched routes for this step, with its possible partners and the sides from which they meet. A learned potential followed those, and proposed 3 routes. The meta-GGA r²SCAN took a single point at each one's top, and relaxed the ends of each, with all atoms free in a fixed lattice. It ran a climbing-image nudged elastic band of five inner images on 1 of them. The screened hybrid HSE06 then relaxed that route's ends and band again. The values in the double range-separated hybrid HISS are single points on HSE06's structures. The values in r²SCAN+rVV10 and the GGA RPBE are single points on r²SCAN's structures. The periodic images of each stage's fitted dipole are removed by this study's own model of layered dielectrics. Every functional's start, top and end were solved with a search for lower electronic states. This is one step at one site of one model, and another mechanism can be lower. The energies have no vibrations, tunnelling or temperature.", "known_errors": "Against 10 measured activation energies of H₂'s reaction with dangling bonds and of the H's loss, with zero-point terms, HSE06 was 0.35 eV off on average (16% of their size). That missed our marks, but beat predicting no change between like cases. The others' mean misses were: HISS 0.36 eV (17%), r²SCAN 0.39 eV (18%). At the Si and Ge of a channel, its barriers counted from H₂ in the gas were on average 0.33 eV too low (21%), and its energies to free an H atom 0.48 eV too high (18%). Some of the measured barriers count from H₂ dissolved in the oxide, which could move that first error by 0.1 eV (6%) either way. Those are all in Si, SiGe, SiC or SiO₂, and no other material's, passivant's or step's energy was checked. In 162 cases drawn at random, a wider search from another seed found a top over 0.1 eV lower in r²SCAN for 11, by up to 1.05 eV (65% of its barrier). In 124 cases, VASP's r²SCAN barrier on the same structures differed by 0.01 eV on average (0.9%). A site alone was relaxed once from the clean stack's structure, with no search for lower forms. ", "notes": ["In HSE06 and r²SCAN the program warned that an end may lie above its minimum, which would make the barrier from it too low.", "In HSE06 the path passes a well of at least 0.75 eV, so it is more than one step, and only one of its tops was climbed.", "In HSE06 the path dips at least 0.75 eV under its end on that side of the top, so the barrier from that dip is higher.", "In r²SCAN the path passes a well of at least 0.36 eV, so it is more than one step, and only one of its tops was climbed.", "In r²SCAN the path dips at least 0.36 eV under its end on that side of the top, so the barrier from that dip is higher.", "In r²SCAN another route's end, with the products placed otherwise, lies 0.14 eV under this one's, so the barrier from there is that much higher."], "conventions": "The reaction energy is the end's less the start's. Each is this route's own local minimum, with the reactants or the products side by side, and their lowest form can lie well under it. Atoms keep their numbers in the clean stack, but for added ones and the site's own H, which follow those, and z runs across the layers. Each near atom is given in one periodic image, so a bond may cross the cell's edge. An IAO charge is an atom's charge in our DFT code's intrinsic atomic orbitals.", "bonds_in_HSE06": {"broken": ["Si156–Si162", "O236–H238"], "formed": ["Si156–O236", "Si162–H238"]}, "barrier_eV": {"HSE06": 2.0, "HISS": 2.15, "r²SCAN": 1.94, "r²SCAN+rVV10": 1.94, "RPBE": 1.99}, "reverse_barrier_eV": {"HSE06": 1.25, "HISS": 1.48, "r²SCAN": 1.24, "r²SCAN+rVV10": 1.22, "RPBE": 0.98}, "reaction_energy_eV": {"HSE06": 0.75, "HISS": 0.67, "r²SCAN": 0.7, "r²SCAN+rVV10": 0.72, "RPBE": 1.01}, "eV over the neutral site alone and H₂O in the gas": {"start": {"HSE06": -0.11, "HISS": -0.16, "r²SCAN": -0.33, "r²SCAN+rVV10": -0.54, "RPBE": 0.26}, "top": {"HSE06": 1.89, "HISS": 1.99, "r²SCAN": 1.61, "r²SCAN+rVV10": 1.41, "RPBE": 2.25}, "end": {"HSE06": 0.64, "HISS": 0.51, "r²SCAN": 0.37, "r²SCAN+rVV10": 0.19, "RPBE": 1.27}}, "agreement_of_the_functionals": {"spread_of_the_barrier": "0.21 eV, or 10% of HSE06's barrier", "all_give_the_reaction_energy_one_sign": true}, "paths": {"HSE06": {"distance_along_it_angstrom": [0.0, 1.6, 3.33, 4.67, 6.77, 8.7, 10.38], "uncorrected_energy_eV": [0.0, 0.29, 2.0, 0.68, -0.01, 0.69, 0.74], "lengths_angstrom": {"Si156–Si162": [2.32, 2.31, 2.64, 3.17, 3.05, 3.31, 3.22], "Si156–O236": [2.87, 2.37, 1.82, 1.63, 1.68, 1.62, 1.63], "Si162–H238": [3.55, 2.75, 1.74, 1.43, 1.46, 1.43, 1.43], "O236–H238": [0.96, 0.96, 1.22, 2.05, 2.28, 1.99, 1.83]}}, "r²SCAN": {"distance_along_it_angstrom": [0.0, 1.63, 3.23, 4.46, 5.99, 7.35, 8.87], "uncorrected_energy_eV": [0.0, 0.31, 1.94, 0.67, 0.34, 0.66, 0.7], "lengths_angstrom": {"Si156–Si162": [2.32, 2.32, 2.62, 3.04, 3.18, 3.32, 3.23], "Si156–O236": [2.86, 2.37, 1.85, 1.66, 1.63, 1.62, 1.63], "Si162–H238": [3.54, 2.71, 1.74, 1.44, 1.44, 1.43, 1.43], "O236–H238": [0.96, 0.96, 1.25, 2.07, 2.21, 1.99, 1.84]}}}, "hydrogen's_vibrations_in_r²SCAN": {"moving_atoms_with_all_others_held": ["H238"], "harmonic_modes_per_cm": {"start": [458, 1125, 3667], "top": ["1124i", 1047, 1670], "end": [745, 908, 2546]}, "zero_point_energy_to_add_eV": {"barrier": {"H": -0.157, "D": -0.111}, "reverse_barrier": {"H": -0.092, "D": -0.065}, "reaction_energy": {"H": -0.065, "D": -0.046}}}, "rates": {"about": "Estimates as (kT/h) exp(−barrier/kT), with any zero-point term above, and with no entropy or tunnelling. They are for atoms that already lie as at that end, so the supply of a reactant isn't in them. A barrier under 0.15 eV has none, nor has a path with no top between its ends, or an end that is held or that lies over a dip. The isotope ratio is from the harmonic partition functions of the modes above. An error of 0.1 eV is a factor of 18 at 125 °C, and of 6 at 400 °C.", "forward at 125 °C": {"log10_per_second": {"HSE06": -10.4, "HISS": -12.3, "r²SCAN": -9.7, "r²SCAN+rVV10": -9.7, "RPBE": -10.3}, "spread_in_decades": 2.6, "rate_over_that_with_D_for_every_moving_H": 4.4}, "forward at 400 °C": {"log10_per_second": {"HSE06": -0.7, "HISS": -1.8, "r²SCAN": -0.2, "r²SCAN+rVV10": -0.2, "RPBE": -0.6}, "spread_in_decades": 1.6, "rate_over_that_with_D_for_every_moving_H": 2.6}}, "electrons_in_HSE06": {"gap of amorphous Al₂O₃, eV": 5.44, "start": {"iao_charges": {"O236": -0.78, "H237": 0.39, "H238": 0.39, "Si156": 1.35, "Si162": 1.41}, "localised orbitals over the valence edge of amorphous Al₂O₃": [{"eV": -0.4, "spin": "both", "filling": 1.0, "largest_shares": {"O236": 0.49, "O166": 0.09}}, {"eV": 0.68, "spin": "both", "filling": 1.0, "largest_shares": {"Si156": 0.23, "Si162": 0.21, "O54": 0.1, "O57": 0.09}}]}, "top": {"iao_charges": {"O236": -0.78, "H237": 0.4, "H238": 0.17, "Si156": 1.61, "Si162": 1.38}, "localised orbitals over the valence edge of amorphous Al₂O₃": [{"eV": 1.62, "spin": "both", "filling": 1.0, "largest_shares": {"O236": 0.21, "H238": 0.21, "Si162": 0.15, "O54": 0.07}}]}, "end": {"iao_charges": {"O236": -0.83, "H237": 0.41, "H238": -0.17, "Si156": 1.78, "Si162": 1.58}, "localised orbitals over the valence edge of amorphous Al₂O₃": [{"eV": -0.1, "spin": "both", "filling": 1.0, "largest_shares": {"O121": 0.31, "O236": 0.25, "O118": 0.08}}, {"eV": 0.19, "spin": "both", "filling": 1.0, "largest_shares": {"H238": 0.21, "O236": 0.17, "O80": 0.11, "O57": 0.1}}]}}, "ends_in_HSE06": {"start": [{"atom": "O236", "bonds_angstrom": {"H238": 0.961, "H237": 0.963}, "bond_angles_degrees": [105.3]}, {"atom": "H237", "bonds_angstrom": {"O236": 0.963}}, {"atom": "H238", "bonds_angstrom": {"O236": 0.961}}, {"atom": "Si156", "bonds_angstrom": {"O55": 1.62, "O166": 1.64, "O54": 1.653, "Si162": 2.316}, "bond_angles_degrees": [99.3, 101.0, 104.7, 104.8, 109.1, 133.5]}, {"atom": "Si162", "bonds_angstrom": {"O57": 1.613, "O80": 1.631, "O224": 1.666, "Si156": 2.316}, "bond_angles_degrees": [93.4, 103.5, 104.6, 105.5, 116.2, 128.9]}], "end": [{"atom": "O236", "bonds_angstrom": {"H237": 0.959, "Si156": 1.631}, "bond_angles_degrees": [114.1]}, {"atom": "H237", "bonds_angstrom": {"O236": 0.959}}, {"atom": "H238", "bonds_angstrom": {"Si162": 1.433}}, {"atom": "Si156", "bonds_angstrom": {"O55": 1.611, "O166": 1.62, "O236": 1.631, "O54": 1.635}, "bond_angles_degrees": [98.7, 103.7, 104.1, 106.6, 108.5, 132.3]}, {"atom": "Si162", "bonds_angstrom": {"H238": 1.433, "O57": 1.595, "O80": 1.63, "O224": 1.65}, "bond_angles_degrees": [102.7, 106.6, 106.7, 107.0, 109.1, 123.7]}]}, "near_atoms_in_HSE06_angstrom": {"start": {"H238": [-1.87, -0.26, 1.5], "O236": [-1.39, -1.06, 1.28], "Si162": [-0.01, 0.93, -1.29], "Si156": [0.14, -1.38, -1.13], "H237": [-0.56, -1.0, 1.76], "O80": [-0.47, 2.01, -0.16], "O166": [-1.39, -1.92, -1.38], "O224": [-1.33, 0.87, -2.32], "O55": [0.76, -2.38, -0.02], "O57": [1.23, 1.35, -2.23], "O66": [2.61, 0.55, 1.32], "O121": [2.83, -0.77, -0.91], "O54": [0.83, -1.7, -2.6], "O61": [0.75, -0.32, 3.03], "Si131": [-1.96, 2.49, 0.33], "O222": [-2.15, 1.9, 1.83], "Si147": [1.95, 0.75, 2.76], "Si150": [3.61, 0.18, 0.11], "O171": [-3.06, 1.9, -0.67], "Si164": [-2.57, -2.86, -0.89], "Al4": [-3.23, 1.11, -2.25], "O203": [-3.71, -1.92, -0.21], "Al11": [2.59, 1.04, -3.2], "Si136": [1.69, -3.67, -0.14], "O78": [-1.25, 0.98, 4.11], "Si138": [-0.21, -0.23, 4.36], "Al2": [-0.07, -1.8, -4.1], "Al13": [-1.33, 1.16, -4.03], "Si146": [-2.23, 2.07, 3.43], "O219": [2.89, -3.41, -1.25], "O128": [0.44, 4.09, -2.54], "O53": [2.1, -4.01, 1.38], "O235": [-0.85, -1.74, 4.54]}, "top, those over 0.1 Å from the start": {"H238": [0.0, 0.0, 0.0], "O236": [-0.39, -0.89, 0.74], "Si162": [-0.04, 1.08, -1.36], "Si156": [0.01, -1.52, -0.92], "H237": [0.16, -1.12, 1.51], "O80": [-0.49, 2.26, -0.32], "O166": [-1.54, -1.83, -1.32], "O55": [0.56, -2.87, -0.23], "O121": [2.74, -0.92, -0.76], "O54": [0.68, -1.6, -2.45], "O61": [0.82, -0.39, 3.09], "O203": [-3.79, -1.97, -0.13], "Si136": [1.71, -3.94, -0.19], "Al2": [-0.1, -1.76, -4.0], "O128": [0.44, 3.97, -2.66], "O53": [2.06, -4.12, 1.37]}, "end, those over 0.1 Å from the start": {"H238": [0.07, 0.22, -0.44], "O236": [0.52, -1.23, 0.58], "Si162": [-0.06, 1.31, -1.36], "Si156": [0.08, -1.87, -0.85], "H237": [0.7, -1.89, 1.26], "O80": [-0.54, 2.54, -0.39], "O166": [-1.53, -1.76, -0.99], "O55": [0.34, -3.42, -0.52], "O121": [2.83, -0.9, -0.83], "O54": [0.61, -1.62, -2.38], "O61": [0.81, -0.39, 3.09], "Si131": [-2.01, 2.61, 0.33], "O222": [-2.0, 1.9, 1.79], "Si164": [-2.67, -2.85, -0.76], "O203": [-3.83, -1.97, -0.07], "Si136": [1.71, -4.16, -0.28], "Al2": [-0.07, -1.75, -3.99], "O219": [2.85, -3.52, -1.28], "O128": [0.51, 3.84, -2.8], "O53": [1.95, -4.17, 1.31]}}, "run_times": ["r²SCAN relaxation in our DFT code (235 atoms): 40 s on 16 vCPUs (AMD EPYC).", "r²SCAN single point with a search for lower states in our DFT code, 5 runs (234 to 237 atoms): 67 to 215 s each on 16 vCPUs (AMD EPYC, Intel Xeon, Intel Xeon Platinum 8375C).", "sketches of the reaction's routes from a model of springs: 6 s on 2 vCPUs (AMD EPYC).", "searches for saddles and their ends with a learned potential, and not DFT (237 atoms): 59 s on one shared H100.", "r²SCAN single point in our DFT code, 3 runs (237 atoms): 26 to 48 s each on 16 vCPUs (AMD EPYC, Intel Xeon).", "r²SCAN relaxation of a reaction's end in our DFT code, 9 runs (234 to 237 atoms): 45 to 255 s each on 16 vCPUs (AMD EPYC, Intel Xeon).", "r²SCAN elastic band in our DFT code (237 atoms): 1,049 s on 16 vCPUs (Intel Xeon).", "HSE06 relaxation in our DFT code (235 atoms): 16 s on one H200.", "HSE06 single point with a search for lower states in our DFT code (235 atoms): 25 s on one H200.", "HSE06 relaxation of a reaction's end in our DFT code, 2 runs (237 atoms): 289 to 433 s each on 16 vCPUs (AMD EPYC 9755, Intel Xeon Platinum 8488C).", "HSE06 elastic band in our DFT code (237 atoms): 5,154 s on 16 vCPUs (Intel Xeon 6975P-C).", "HSE06 single point with a search for lower states in our DFT code, 3 runs (237 atoms): 993 to 1,497 s each on 16 vCPUs (Intel Xeon).", "HSE06 relaxation of a reaction's end in our DFT code (234 atoms): 12 s on one H100.", "HSE06 single point with a search for lower states in our DFT code (234 atoms): 24 s on one H100.", "HISS single point with a search for lower states in our DFT code, 3 runs (237 atoms): 911 to 1,367 s each on 16 vCPUs (AMD EPYC, Intel Xeon).", "HISS single point with a search for lower states in our DFT code (235 atoms): 36 s on one H200.", "HISS single point with a search for lower states in our DFT code (234 atoms): 38 s on one H100.", "RPBE single point with a search for lower states in our DFT code, 5 runs (234 to 237 atoms): 46 to 105 s each on 16 vCPUs (AMD EPYC, Intel Xeon).", "r²SCAN+rVV10 single point with a search for lower states in our DFT code, 5 runs (234 to 237 atoms): 76 to 251 s each on 16 vCPUs (AMD EPYC, Intel Xeon).", "r²SCAN displacements of hydrogen in our DFT code, 3 runs (237 atoms): 144 to 149 s each on 16 vCPUs (AMD EPYC, Intel Xeon)."]}